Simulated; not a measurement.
{"formula": "Ag6SeF12", "space_group": "R-3", "property": "Bader charges", "method": {"name": "r²SCAN, with Bader's analysis of the density", "program": "our DFT code", "known_error": "In our tests on over 100 crystals, our DFT code's and VASP's mean charges of an element differed by 0.01 e in the median, and by about 0.3 e at most, in perchlorates, where our DFT code's match a calculation with all the electrons."}, "notes": ["A Bader charge is not an oxidation state: in a salt it's usually smaller, and in an alloy it also counts how the atoms share the space.", "Our own script averages the atoms' charges, and gives any maximum of the density on a bond between two like atoms of a non-metal or metalloid to those atoms.", "Electrons between the atoms, as in an electride, count as an atom's unless the density has a maximum there.", "The remaining notes are on the crystal's structure and ground state.", "Without a U, r²SCAN can turn an insulating oxide or halide with moments into a metal.", "r²SCAN can give a metal moments that are too large, or that the real one lacks, and can choose the wrong order."], "structure": {"cell": {"a": 10.117, "c": 9.658}, "sites": [["Ag", "18f", 0.0401, 0.2476, 0.6475], ["Se", "3a", 0, 0, 0], ["F", "18f", 0.0191, 0.2325, 0.3997], ["F", "18f", 0.0569, 0.1792, 0.8866]], "relaxed_in": "r²SCAN", "starting_structure": "a calculated one from the Open Quantum Materials Database"}, "values": {"mean_charges_e": {"Ag": 0.97, "Se": 2.33, "F": -0.68}, "mean_basin_volumes_Å3": {"Ag": 18.4, "Se": 9.5, "F": 13.7}}, "ground_state": {"method": "r²SCAN", "program": "our DFT code", "energy_above_hull_meV_per_atom": 32, "magnetic_order": "ferromagnetic"}, "notes_on_the_results": {"notes": ["The remaining notes are on the crystal's structure and ground state.", "The ground state's Fermi level lies about 0.3 eV below a gap of about 2.1 eV, with 2 holes between them for every 19 atoms."]}, "run_times": {"this_property": ["Our DFT code, r²SCAN single point with Bader charges (19 atoms, 324 k-points, spin-polarised): 41 s on 16 vCPUs (AMD EPYC)."]}}